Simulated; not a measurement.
{"material": "amorphous SiO₂/largely crystalline HfO₂ with an oxide layer of 50% Al and 50% B", "family": "dipole layers between amorphous silica and largely crystalline hafnia", "design": {"dopant": "Al", "codopant": "B", "share": 50}, "added_cations_1e14_per_cm2": {"Al": 3.63, "B": 3.63}, "method": "Learned potentials made this structure. NEP89 quenched the two films, and PET-MAD relaxed them, and then, with every mass set to 25 u, melted the middle of the stack at 5000 K, held it at 3200 K for 4.5 ps, cooled it to 1400 K in 9 ps and then to 100 K, and relaxed it. r²SCAN at 500 eV (PAW, Γ point, dipole correction) then relaxed it for up to 12 steps, towards 0.12 eV/Å. Atoms tagged 0 stayed where the potentials put them, and those tagged 2 moved as one body. The undoped stacks' and crystalline oxides' values were calculated beforehand in the DFT code, with the same PAW files. A threshold shift is the vacuum step of a blank, which is the same stack with a layer of HfO₂, less this stack's.", "check_against_measurements": "This method missed its check: for six elements, differences between mean shifts were 0.32 V off, where 0.25 was allowed and predicting no change gives 0.44. That supports a large change's direction, and not its size. The other quantities are unchecked. Measured with Al alone, in other stacks: +40 mV for each 10¹⁴/cm² (Suarez-Segovia et al., IEEE Electron Device Letters), and +0.12 V for 0.56 nm of its oxide (Zheng et al., IEEE Transactions on Electron Devices, 2022). No measured shift was compared for B.", "limits": "There is no silicon channel, gate metal or fixed charge, and the layer was put at the interface by hand. The potentials have no explicit long-range electrostatics. PET-MAD's energies favour large dipoles more than r²SCAN's do, so it probably exaggerates differences between layers. The slab's free faces can set its gap. The melt's height is fixed by an assumed volume for each oxide, which the added thickness mostly repeats.", "note": "This is one small glass. Its step scatters from glass to glass by 0.6 to 1.2 V, depending on the layer, so only the mean of many is a prediction. A state's shares are as the DFT code divides it among the atoms, and another division would give other shares.", "zero_of_the_shifts": "The blank only adds HfO₂ to HfO₂, which should shift nothing, yet its vacuum step lies 0.26 ± 0.05 V from that of the stack with no layer, for an unknown cause. So the zero of these shifts is unsure by about that much, and those from the blank were mostly more negative than the measured ones.", "threshold_shift_of_all_cells_V": {"mean": 0.003, "standard_error": 0.094, "cells": 128, "mean_from_the_stack_with_no_layer": 0.268}, "r2SCAN": {"vacuum_step_hafnia_less_silica_eV": -0.745, "slab_gap_eV": 4.388, "highest_filled_state_shares": {"O": 0.95, "Si": 0.0, "Hf": 0.04, "Al": 0.0, "B": 0.0}, "lowest_empty_state_shares": {"O": 0.4, "Si": 0.01, "Hf": 0.58, "Al": 0.01, "B": 0.01}, "threshold_shift_V": -0.799, "largest_force_left_eV_per_angstrom": 0.253, "dopants": {"Al": {"effective_coordination_number": 4.1, "oxygen_bond_angstrom": 1.802, "share_of_its_oxygens_on_Si": 0.27, "share_of_its_oxygens_on_Hf": 0.6}, "B": {"effective_coordination_number": 2.96, "oxygen_bond_angstrom": 1.366, "share_of_its_oxygens_on_Si": 0.2, "share_of_its_oxygens_on_Hf": 0.4}}, "Si_O_Si_bridges": 44, "oxygens_on_one_Si": 8, "O_O_bonds": 0}, "structure_from_the_learned_potentials": {"cell_angstrom": [10.5, 10.5, 28.0], "elements": "O Si Si Si O O O Si O O O O O O O Si O O Si Si O O Si O O Si O O Si O Si O Si O Si O O O Si O O O O O Si Si O O O Si O O O O Si O O Si O O O O O Si O Si O Si Si Si O O O O O Hf O Hf O O Hf Hf Hf Hf Hf O O O Hf O O O O Hf O Hf O O O O O O O O O O O O O Hf O Hf Hf O Hf Hf O O O O Hf Hf O O O Hf O O Hf O Hf Hf Hf O O O Hf O O O O Hf O O O O O O O Al Al O O O O B B Al B Al O B O O", "tags": "11101010011010101100010010001110100001111110111101101010100001010011101011112111111121212122222122121222122212212221111121112221112222112212212111111111111111111111", "positions_angstrom": [[0.974, 4.428, 14.336], [6.66, 9.791, 10.285], [0.507, 6.657, 12.277], [6.634, 8.382, 7.364], [5.132, 1.242, 15.296], [3.826, 2.789, 8.679], [8.102, 9.532, 10.973], [9.465, 2.589, 8.132], [0.504, 2.255, 7.668], [6.41, 7.982, 13.433], [1.417, 5.356, 11.94], [0.215, 10.23, 7.626], [5.5, 9.272, 11.298], [9.564, 5.928, 5.945], [6.507, 0.912, 10.263], [0.152, 10.073, 5.99], [0.127, 2.908, 11.661], [7.098, 3.408, 10.906], [8.408, 1.641, 5.696], [4.251, 2.934, 7.14], [5.741, 6.997, 7.366], [7.059, 10.157, 14.586], [5.97, 5.375, 7.287], [7.142, 5.053, 6.224], [6.277, 5.814, 11.344], [5.689, 0.572, 5.958], [8.088, 7.968, 6.821], [10.138, 7.206, 8.255], [0.041, 1.526, 10.719], [9.944, 6.014, 13.464], [7.046, 4.916, 10.233], [8.391, 1.663, 7.33], [3.752, 3.448, 10.157], [6.766, 9.087, 8.807], [2.854, 0.858, 6.003], [1.548, 0.157, 5.331], [4.211, 0.313, 5.288], [1.304, 1.021, 9.828], [9.898, 6.251, 9.589], [6.099, 1.657, 12.882], [4.057, 5.001, 10.573], [8.963, 9.016, 13.301], [2.216, 3.289, 10.505], [4.683, 4.481, 6.84], [7.611, 8.677, 14.238], [5.035, 8.549, 12.7], [4.211, 7.246, 12.18], [9.387, 2.037, 9.667], [3.076, 2.492, 6.078], [6.473, 1.155, 14.369], [0.31, 4.882, 9.668], [6.43, 4.784, 8.723], [8.412, 5.72, 9.928], [9.149, 4.119, 7.736], [4.734, 5.738, 11.89], [2.651, 0.53, 7.613], [1.079, 7.9, 13.04], [9.586, 7.378, 6.722], [9.504, 0.503, 5.297], [8.792, 3.213, 5.297], [6.974, 1.133, 5.107], [4.628, 2.52, 11.107], [6.045, 9.573, 6.452], [6.164, 2.106, 11.31], [5.433, 1.809, 6.994], [8.686, 4.574, 6.242], [10.41, 0.137, 11.549], [8.983, 10.189, 12.143], [0.99, 4.159, 10.957], [1.196, 0.878, 8.247], [7.69, 2.133, 14.965], [10.424, 8.464, 5.825], [8.44, 2.708, 19.303], [1.396, 6.848, 15.574], [1.676, 5.147, 18.721], [8.393, 6.754, 17.398], [10.211, 1.312, 21.078], [3.25, 3.866, 18.757], [5.001, 7.948, 19.331], [8.344, 5.264, 19.012], [5.138, 1.226, 17.576], [10.103, 4.15, 18.678], [10.353, 9.463, 18.746], [6.669, 9.106, 18.798], [6.711, 5.091, 22.466], [7.364, 5.073, 16.679], [4.962, 9.043, 22.831], [3.34, 7.42, 17.46], [4.962, 7.675, 21.361], [1.422, 3.477, 16.461], [3.206, 3.841, 20.881], [6.71, 6.559, 21.072], [10.214, 3.84, 20.884], [10.21, 5.09, 22.469], [3.208, 1.311, 21.075], [8.387, 1.307, 17.827], [4.958, 3.794, 22.831], [1.463, 9.04, 22.832], [9.123, 3.963, 14.388], [10.21, 6.559, 21.076], [1.431, 8.009, 19.209], [1.463, 3.793, 22.843], [1.46, 0.982, 22.893], [8.46, 0.986, 22.892], [3.991, 10.042, 16.85], [8.457, 6.238, 22.89], [6.718, 3.838, 20.883], [4.962, 0.984, 22.885], [10.228, 8.16, 17.185], [4.961, 2.425, 21.36], [6.718, 9.088, 20.878], [1.442, 1.613, 17.297], [1.46, 7.674, 21.358], [1.459, 6.236, 22.89], [8.461, 7.677, 21.358], [0.047, 7.978, 14.782], [3.381, 2.244, 17.536], [6.86, 0.05, 17.319], [9.368, 3.044, 17.051], [1.744, 10.428, 18.523], [10.211, 10.337, 22.464], [3.39, 9.119, 18.683], [1.255, 2.661, 19.077], [4.853, 5.115, 18.2], [3.212, 6.56, 21.076], [6.713, 10.34, 22.462], [10.213, 9.089, 20.877], [8.551, 10.398, 19.209], [6.674, 4.134, 18.714], [8.426, 7.909, 19.113], [1.46, 2.427, 21.367], [8.463, 2.429, 21.365], [3.21, 10.336, 22.462], [8.466, 3.794, 22.842], [6.746, 2.666, 17.28], [10.309, 7.128, 10.894], [3.21, 5.089, 22.467], [6.714, 1.311, 21.073], [5.075, 2.75, 19.262], [4.962, 6.236, 22.893], [8.464, 9.043, 22.834], [1.358, 6.772, 17.525], [3.21, 9.088, 20.876], [8.406, 7.781, 15.348], [8.517, 1.132, 12.7], [4.232, 9.502, 13.737], [4.986, 10.46, 19.11], [0.173, 1.577, 14.473], [3.199, 4.336, 15.201], [8.049, 3.628, 15.991], [3.82, 10.468, 15.14], [10.166, 0.527, 17.298], [4.498, 4.94, 13.285], [4.79, 6.054, 15.416], [0.643, 9.788, 14.878], [1.87, 4.072, 15.33], [4.158, 5.173, 14.627], [9.202, 2.2, 13.885], [10.21, 4.802, 14.112], [4.905, 6.603, 17.084], [6.445, 7.545, 17.349], [0.999, 0.566, 14.783], [10.116, 5.62, 17.278], [2.263, 0.89, 15.304]]}, "structure_after_r2SCAN": {"cell_angstrom": [10.5, 10.5, 28.0], "elements": "O Si Si Si O O O Si O O O O O O O Si O O Si Si O O Si O O Si O O Si O Si O Si O Si O O O Si O O O O O Si Si O O O Si O O O O Si O O Si O O O O O Si O Si O Si Si Si O O O O O Hf O Hf O O Hf Hf Hf Hf Hf O O O Hf O O O O Hf O Hf O O O O O O O O O O O O O Hf O Hf Hf O Hf Hf O O O O Hf Hf O O O Hf O O Hf O Hf Hf Hf O O O Hf O O O O Hf O O O O O O O Al Al O O O O B B Al B Al O B O O", "tags": "11101010011010101100010010001110100001111110111101101010100001010011101011112111111121212122222122121222122212212221111121112221112222112212212111111111111111111111", "positions_angstrom": [[1.124, 4.758, 14.462], [6.754, 9.869, 10.222], [0.647, 6.848, 12.201], [6.634, 8.382, 7.364], [5.475, 1.356, 15.123], [3.826, 2.789, 8.679], [8.251, 9.702, 10.796], [9.465, 2.589, 8.132], [0.504, 2.255, 7.668], [6.618, 8.026, 13.429], [1.451, 5.454, 11.93], [0.215, 10.23, 7.626], [5.694, 9.328, 11.309], [9.564, 5.928, 5.945], [6.497, 0.968, 10.086], [0.152, 10.073, 5.99], [0.117, 2.997, 11.641], [7.268, 3.407, 10.808], [8.408, 1.641, 5.696], [4.251, 2.934, 7.14], [5.741, 6.997, 7.366], [7.37, 10.261, 14.416], [5.97, 5.375, 7.287], [7.142, 5.053, 6.224], [6.319, 5.736, 11.362], [5.689, 0.572, 5.958], [8.088, 7.968, 6.821], [10.138, 7.206, 8.255], [0.125, 1.582, 10.694], [10.167, 6.331, 13.485], [7.102, 4.923, 10.205], [8.391, 1.663, 7.33], [3.786, 3.531, 10.133], [6.766, 9.087, 8.807], [2.854, 0.858, 6.003], [1.548, 0.157, 5.331], [4.211, 0.313, 5.288], [1.401, 1.142, 9.796], [9.925, 6.284, 9.588], [6.258, 1.625, 12.694], [4.044, 5.106, 10.535], [9.144, 9.036, 13.075], [2.273, 3.343, 10.591], [4.683, 4.481, 6.84], [7.878, 8.752, 14.118], [5.241, 8.592, 12.695], [4.378, 7.317, 12.169], [9.434, 2.034, 9.663], [3.076, 2.492, 6.078], [6.799, 1.252, 14.163], [0.348, 4.922, 9.667], [6.43, 4.784, 8.723], [8.433, 5.774, 9.903], [9.149, 4.119, 7.736], [4.768, 5.776, 11.874], [2.651, 0.53, 7.613], [1.316, 8.126, 12.803], [9.586, 7.378, 6.722], [9.504, 0.503, 5.297], [8.792, 3.213, 5.297], [6.974, 1.133, 5.107], [4.757, 2.681, 11.059], [6.045, 9.573, 6.452], [6.267, 2.151, 11.164], [5.433, 1.809, 6.994], [8.686, 4.574, 6.242], [10.604, 0.163, 11.474], [9.146, 10.257, 12.002], [1.038, 4.244, 10.967], [1.196, 0.878, 8.247], [7.955, 2.337, 14.639], [10.424, 8.464, 5.825], [8.947, 2.826, 19.021], [1.945, 7.4, 15.304], [2.212, 5.339, 18.317], [8.877, 6.903, 17.197], [10.736, 1.484, 20.834], [3.766, 4.111, 18.553], [5.5, 8.129, 19.102], [8.943, 5.381, 18.704], [5.592, 1.468, 17.371], [10.71, 4.237, 18.204], [10.807, 9.665, 18.554], [7.17, 9.31, 18.552], [7.236, 5.263, 22.222], [7.743, 5.294, 16.461], [5.487, 9.215, 22.587], [3.872, 7.656, 17.227], [5.487, 7.847, 21.116], [1.563, 3.45, 16.43], [3.732, 4.012, 20.636], [7.236, 6.731, 20.828], [10.739, 4.012, 20.639], [10.735, 5.261, 22.225], [3.734, 1.483, 20.831], [8.883, 1.503, 17.5], [5.483, 3.966, 22.587], [1.988, 9.212, 22.588], [9.318, 4.208, 14.093], [10.735, 6.731, 20.832], [1.927, 8.158, 18.948], [1.988, 3.965, 22.599], [1.985, 1.154, 22.649], [8.986, 1.158, 22.648], [3.999, 10.518, 16.732], [8.982, 6.41, 22.646], [7.243, 4.01, 20.639], [5.487, 1.156, 22.641], [10.688, 8.409, 16.948], [5.486, 2.597, 21.115], [7.243, 9.26, 20.633], [2.209, 1.565, 17.185], [1.985, 7.846, 21.113], [1.985, 6.408, 22.646], [8.986, 7.848, 21.114], [0.399, 8.313, 14.623], [3.949, 2.664, 17.162], [7.291, 0.271, 17.064], [9.635, 3.289, 16.703], [2.185, 10.606, 18.609], [10.736, 10.508, 22.219], [3.858, 9.275, 18.52], [1.914, 2.831, 18.892], [5.41, 5.333, 18.083], [3.738, 6.732, 20.832], [7.238, 10.512, 22.218], [10.738, 9.261, 20.632], [9.001, 10.562, 18.9], [7.233, 4.296, 18.49], [8.925, 8.07, 18.889], [1.985, 2.599, 21.123], [8.988, 2.601, 21.12], [3.735, 10.508, 22.218], [8.991, 3.966, 22.597], [7.146, 2.866, 16.999], [10.348, 7.203, 10.846], [3.735, 5.261, 22.223], [7.24, 1.483, 20.828], [5.595, 2.888, 19.02], [5.488, 6.408, 22.649], [8.989, 9.215, 22.589], [1.861, 7.032, 17.215], [3.735, 9.26, 20.631], [8.777, 7.982, 15.23], [8.714, 1.223, 12.526], [4.459, 9.579, 13.703], [5.458, 10.608, 18.823], [0.489, 1.977, 14.12], [3.291, 4.627, 15.343], [8.288, 3.818, 15.704], [4.067, 10.715, 14.946], [10.753, 0.816, 17.152], [4.446, 4.995, 13.265], [5.121, 6.1, 15.306], [0.708, 10.192, 14.58], [1.982, 4.217, 15.387], [4.29, 5.305, 14.627], [9.477, 2.473, 13.5], [10.393, 5.08, 14.075], [5.417, 6.762, 16.929], [6.921, 7.764, 17.124], [1.21, 0.93, 14.5], [10.644, 5.844, 16.916], [2.52, 1.12, 14.981]]}, "run_times": ["melt and quench of 2 cells with the learned potential PET-MAD, 64 runs (164 atoms): 2,103 to 6,297 s each on 4 vCPUs (AMD EPYC, Intel Xeon).", "r²SCAN relaxation, 128 runs (164 atoms): 118 to 925 s each on 16 vCPUs (AMD EPYC, Intel Xeon).", "HSE06 single point, 4 runs (164 atoms): 369 to 558 s each on 16 vCPUs (AMD EPYC)."]}